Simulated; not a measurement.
{"formula": "Ca2Ni4GaSi3", "space_group": "P-4m2", "property": "Bader charges", "method": {"name": "r²SCAN, with Bader's analysis of the density", "program": "our DFT code", "known_error": "In our tests on over 100 crystals, our DFT code's and VASP's mean charges of an element differed by 0.01 e in the median, and by about 0.3 e at most, in perchlorates, where our DFT code's match a calculation with all the electrons."}, "notes": ["Sites are numbered by element in the order of the structure's list, and are given only where an element's atoms differ by 0.05 e or more.", "A Bader charge is not an oxidation state: in a salt it's usually smaller, and in an alloy it also counts how the atoms share the space.", "Our own script averages the atoms' charges, and gives any maximum of the density on a bond between two like atoms of a non-metal or metalloid to those atoms.", "Electrons between the atoms, as in an electride, count as an atom's unless the density has a maximum there."], "structure": {"cell": {"a": 4.002, "c": 9.536}, "sites": [["Ca", "2g", 0, 0.5, 0.2473], ["Ni", "1a", 0, 0, 0], ["Ni", "1b", 0.5, 0.5, 0], ["Ni", "2g", 0, 0.5, 0.6348], ["Ga", "1c", 0.5, 0.5, 0.5], ["Si", "1d", 0, 0, 0.5], ["Si", "2g", 0, 0.5, 0.8785]], "relaxed_in": "r²SCAN", "starting_structure": "a calculated one from the Alexandria database"}, "values": {"mean_charges_e": {"Ca": 1.38, "Ni": -0.66, "Ga": 0.13, "Si": -0.08}, "charges_of_unlike_sites_e": {"Ni1": -0.55, "Ni2": -0.55, "Ni3": -0.77, "Si1": -0.13, "Si2": -0.06}, "mean_basin_volumes_Å3": {"Ca": 12.5, "Ni": 15.6, "Ga": 15.2, "Si": 16.7}}, "ground_state": {"method": "r²SCAN", "program": "our DFT code", "energy_above_hull_meV_per_atom": 30, "magnetic_order": "none"}, "run_times": {"this_property": ["Our DFT code, r²SCAN single point with Bader charges (10 atoms, 588 k-points): 50 s on 4 vCPUs (AMD EPYC)."]}}